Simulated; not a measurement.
{"formula": "Mn6O11F", "space_group": "Amm2", "property": "magnetic ground state among collinear orders", "method": {"name": "r²SCAN+U (U = 1.7 eV on Mn)", "program": "dft", "known_error": "On oxides and halides with a U in our tests, it told rightly whether a magnet has a net moment or is an antiferromagnet in 158 of 184, missed measured ordered moments by 0.3 μB on average, and gave an order to 10 of 11 that really have none. Its competing phases and elements may have used any of our builds. Put on one zero, their energies agreed within 0.13 meV per atom in nine of ten, but about one magnetic run in fifty ended in another state."}, "notes": ["The moments are spins alone, and a site's is that within a sphere whose radius is about 0.4 of its atom's shortest bond.", "A label such as Mn1 counts that element's sites, in the structure's order."], "caution": "Some of these results are doubtful; see the notes after them.", "values": {"magnetic_order": "antiferromagnetic", "kind_of_order_is_decided_in_this_method": false, "net_moment_μB_per_formula_unit": 0.0, "site_moments_μB": {"Mn1": [2.63, -2.63], "Mn2": [2.71, -2.71], "Mn3": [2.78, -2.78], "Mn4": [2.72, -2.72], "O1": [0.05, -0.05], "O3": [0.05, -0.05]}, "list_of_orders": [{"order": "parallel spins", "energy_meV_per_magnetic_atom": 0}, {"order": "the ground state's order (spins opposed in none of the Mn2–Mn3 pairs at 2.85 Å, none of the Mn4–Mn4 pairs at 2.92 Å, none of the Mn1–Mn4 pairs at 2.93 Å, all of the Mn3–Mn4 pairs at 3.41 Å, none at 3.43 Å, all of the Mn2–Mn4 pairs at 3.44 Å, none at 3.46 Å and all of the Mn1–Mn3 pairs at 3.47 Å)", "energy_meV_per_magnetic_atom": 4.2}, {"order": "spins opposed in all of the Mn2–Mn3 pairs at 2.85 Å, none of the Mn4–Mn4 pairs at 2.92 Å, none of the Mn1–Mn4 pairs at 2.93 Å, none of the Mn3–Mn4 pairs at 3.41 Å, none at 3.43 Å, all of the Mn2–Mn4 pairs at 3.44 Å, all at 3.46 Å and none of the Mn1–Mn3 pairs at 3.47 Å", "energy_meV_per_magnetic_atom": 8.4}]}, "structure": {"cell": {"a": 8.728, "b": 6.191, "c": 6.345}, "sites": [["Mn", "2a", 0, 0, 0], ["Mn", "2b", 0.5, 0, 0.4826], ["Mn", "4c", 0.1744, 0, 0.4736], ["Mn", "4c", 0.334, 0, 0.9786], ["O", "2a", 0, 0, 0.2892], ["O", "4c", 0.3344, 0, 0.6742], ["O", "4c", 0.3348, 0, 0.2854], ["O", "4e", 0.5, 0.1941, 0.9803], ["O", "8f", 0.1654, 0.1951, 0.9821], ["F", "2a", 0, 0, 0.6814]], "relaxed_in": "r²SCAN+U (U = 1.7 eV on Mn)", "starting_structure": "a calculated one from the Materials Project"}, "ground_state": {"method": "r²SCAN+U", "program": "dft", "energy_above_hull_meV_per_atom": 30}, "notes_on_the_results": {"notes": ["By their coarse meshes of k-points, the list's energies can be several meV off.", "The magnetic order is undecided, since the lowest states are too close to rank with confidence. One of them has a net moment of 19.0 μB per formula unit, and the values are for another. Spins are parallel out to 3.37 Å, and opposed in all of the Mn3–Mn4 pairs at 3.39 Å and in all of the Mn2–Mn4 pairs at 3.42 Å. The spins form alternating (010) layers, 3.1 Å apart.", "This is the lowest state found from 39 collinear starts. The list's distances and energies, per Mn, are from rougher runs with fewer k-points, on the structure relaxed from parallel spins. With the two compared states relaxed and with the full k-points, this state lies 1.5 meV per Mn below parallel spins. The list leaves out further states, from +8.8 up.", "The electrons with a U may settle in several states, and this is the lowest that a search found in this cell.", "The crystal comes out as a metal with its U, which suits insulators: a U favours moments, and an order of charges or orbitals that would open a gap can be missed."]}}